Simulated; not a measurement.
{"material": "amorphous SiO₂/largely crystalline HfO₂ with an oxide layer of 50% Ba and 50% Bi", "family": "dipole layers between amorphous silica and largely crystalline hafnia", "design": {"dopant": "Ba", "codopant": "Bi", "share": 50}, "added_cations_1e14_per_cm2": {"Ba": 3.63, "Bi": 3.63}, "method": "Learned potentials made this structure. NEP89 quenched the two films, and PET-MAD relaxed them, and then, with every mass set to 25 u, melted the middle of the stack at 5000 K, held it at 3200 K for 4.5 ps, cooled it to 1400 K in 9 ps and then to 100 K, and relaxed it. r²SCAN at 500 eV (PAW, Γ point, dipole correction) then relaxed it for up to 12 steps, towards 0.12 eV/Å. Atoms tagged 0 stayed where the potentials put them, and those tagged 2 moved as one body. The undoped stacks' and crystalline oxides' values were calculated beforehand in the DFT code, with the same PAW files. A threshold shift is the vacuum step of a blank, which is the same stack with a layer of HfO₂, less this stack's.", "check_against_measurements": "This method missed its check: for six elements, differences between mean shifts were 0.32 V off, where 0.25 was allowed and predicting no change gives 0.44. That supports a large change's direction, and not its size. The other quantities are unchecked. No measured shift was compared for Ba. No measured shift was compared for Bi.", "limits": "There is no silicon channel, gate metal or fixed charge, and the layer was put at the interface by hand. The potentials have no explicit long-range electrostatics. PET-MAD's energies favour large dipoles more than r²SCAN's do, so it probably exaggerates differences between layers. The slab's free faces can set its gap. The melt's height is fixed by an assumed volume for each oxide, which the added thickness mostly repeats.", "note": "This is one small glass. Its step scatters from glass to glass by 0.6 to 1.2 V, depending on the layer, so only the mean of many is a prediction. A state's shares are as the DFT code divides it among the atoms, and another division would give other shares.", "zero_of_the_shifts": "The blank only adds HfO₂ to HfO₂, which should shift nothing, yet its vacuum step lies 0.26 ± 0.05 V from that of the stack with no layer, for an unknown cause. So the zero of these shifts is unsure by about that much, and those from the blank were mostly more negative than the measured ones.", "threshold_shift_of_all_cells_V": {"mean": -1.156, "standard_error": 0.077, "cells": 127, "mean_from_the_stack_with_no_layer": -0.893}, "r2SCAN": {"vacuum_step_hafnia_less_silica_eV": 1.037, "slab_gap_eV": 2.42, "highest_filled_state_shares": {"O": 0.95, "Si": 0.0, "Hf": 0.05, "Bi": 0.0, "Ba": 0.0}, "lowest_empty_state_shares": {"O": 0.56, "Si": 0.35, "Hf": 0.0, "Bi": 0.0, "Ba": 0.09}, "threshold_shift_V": -2.965, "largest_force_left_eV_per_angstrom": 0.083, "dopants": {"Ba": {"effective_coordination_number": 4.78, "oxygen_bond_angstrom": 2.639, "share_of_its_oxygens_on_Si": 0.63, "share_of_its_oxygens_on_Hf": 0.53}, "Bi": {"effective_coordination_number": 3.71, "oxygen_bond_angstrom": 2.188, "share_of_its_oxygens_on_Si": 0.15, "share_of_its_oxygens_on_Hf": 0.92}}, "Si_O_Si_bridges": 42, "oxygens_on_one_Si": 12, "O_O_bonds": 0}, "structure_from_the_learned_potentials": {"cell_angstrom": [10.5, 10.5, 30.0], "elements": "O O O O Si O O Si Si Si O O Si O O O O Si Si O O O O O Si Si O Si O O O O O Si Si Si O Si Si Si Si O O O O O O Si O O O O O O O O O O Si Si Si O O Si O O Si O O O Si O O O O O Hf O O Hf O O O O Hf O O O O O O O Hf O Hf O Hf O O Hf O O Hf Hf Hf Hf O Hf Hf O O Hf O O Hf O O O O O O Hf Hf O Hf O O O O O Hf Hf Hf O O Hf O Hf O O Hf O O O Bi Bi O Ba Ba O O Bi Bi O Ba O O O O O O Ba", "tags": "101101000001100010010001011001010111111110001101100101011110111010010001211112222122122111112211122211121112211212122121211121121212222212211222111111111111111111", "positions_angstrom": [[2.615, 6.782, 10.505], [8.428, 9.501, 7.551], [0.674, 2.208, 10.034], [4.617, 5.958, 15.375], [6.46, 1.243, 6.075], [7.398, 6.713, 11.697], [7.334, 5.438, 5.792], [0.918, 10.482, 6.589], [5.293, 10.36, 8.319], [8.407, 6.592, 6.25], [3.147, 2.494, 6.158], [7.687, 4.245, 16.971], [6.64, 7.968, 11.043], [2.041, 4.934, 6.128], [6.105, 4.55, 8.041], [6.341, 0.931, 7.667], [5.208, 10.478, 9.942], [0.314, 2.493, 8.402], [7.405, 8.448, 8.247], [1.997, 10.065, 10.272], [0.814, 1.424, 7.311], [8.409, 8.034, 5.42], [5.873, 8.886, 7.858], [4.528, 5.014, 10.363], [0.693, 5.272, 6.996], [5.446, 10.448, 11.597], [4.082, 10.267, 12.375], [3.574, 0.929, 6.203], [9.287, 2.164, 8.795], [5.541, 2.76, 9.779], [3.861, 0.274, 7.679], [0.144, 7.136, 12.778], [2.281, 0.068, 5.691], [0.764, 9.494, 9.46], [5.271, 6.403, 13.989], [8.671, 2.996, 17.216], [7.544, 10.059, 16.122], [1.114, 6.559, 9.817], [9.552, 1.402, 10.142], [7.506, 5.226, 12.395], [0.083, 5.592, 12.39], [7.872, 6.982, 7.742], [10.147, 10.115, 5.64], [5.003, 0.852, 5.405], [6.617, 9.361, 11.912], [0.38, 7.987, 9.914], [0.218, 3.897, 7.66], [6.72, 2.521, 10.971], [9.058, 4.989, 12.651], [9.927, 5.966, 6.225], [1.153, 6.205, 8.223], [5.134, 7.556, 10.615], [7.592, 0.254, 5.414], [1.147, 4.658, 13.168], [3.555, 4.084, 8.168], [8.196, 1.756, 10.957], [4.129, 6.275, 12.686], [6.977, 4.019, 11.456], [8.982, 0.335, 16.032], [6.264, 4.364, 6.41], [4.081, 6.399, 11.07], [9.917, 10.353, 10.022], [0.369, 5.454, 10.731], [4.898, 4.13, 9.082], [9.897, 10.247, 14.869], [6.743, 2.852, 5.96], [3.355, 4.049, 6.543], [8.672, 1.952, 15.99], [0.94, 9.397, 7.793], [4.732, 4.597, 5.854], [8.635, 9.6, 5.942], [7.558, 8.444, 9.823], [4.576, 9.514, 22.78], [9.767, 0.119, 17.478], [5.876, 0.882, 21.085], [4.655, 9.663, 19.454], [7.141, 8.509, 17.496], [7.344, 0.768, 24.54], [2.047, 9.512, 22.574], [0.804, 2.514, 24.162], [7.344, 7.77, 24.551], [7.259, 6.723, 18.41], [7.344, 4.263, 24.546], [4.901, 4.268, 24.588], [4.187, 0.962, 18.433], [4.901, 7.762, 24.591], [4.58, 2.516, 22.775], [8.021, 7.403, 16.107], [5.828, 2.092, 18.788], [8.476, 4.07, 20.953], [2.395, 7.983, 18.345], [8.445, 2.296, 18.719], [6.049, 2.515, 24.168], [9.823, 9.514, 22.783], [3.583, 7.141, 16.856], [4.212, 5.953, 18.358], [6.896, 2.445, 20.426], [4.902, 0.767, 24.591], [7.296, 6.023, 22.59], [6.048, 9.514, 24.172], [2.024, 6.23, 16.067], [3.289, 7.668, 20.912], [9.961, 3.655, 19.625], [0.799, 6.015, 24.164], [2.309, 2.756, 20.378], [9.63, 0.311, 19.498], [10.122, 7.617, 17.919], [3.461, 7.765, 23.059], [6.044, 6.016, 24.172], [8.799, 7.614, 20.931], [8.478, 0.966, 20.956], [8.708, 7.766, 23.073], [5.268, 8.52, 16.88], [7.294, 9.516, 22.587], [4.44, 5.983, 20.316], [4.578, 6.017, 22.772], [10.157, 4.268, 24.593], [2.326, 0.006, 18.313], [2.098, 7.768, 24.538], [3.177, 2.681, 18.623], [9.824, 6.018, 22.779], [7.56, 6.04, 20.337], [6.318, 9.527, 20.651], [3.068, 0.819, 20.826], [3.464, 4.266, 23.056], [9.883, 5.599, 15.426], [3.561, 4.275, 20.986], [2.051, 2.517, 22.574], [1.115, 4.396, 20.189], [2.098, 4.262, 24.531], [2.625, 9.44, 20.117], [3.466, 0.765, 23.057], [8.712, 4.267, 23.071], [10.158, 0.766, 24.591], [9.827, 2.518, 22.779], [0.803, 9.512, 24.164], [0.432, 1.843, 19.857], [8.715, 0.766, 23.068], [2.098, 0.763, 24.528], [5.968, 7.398, 20.642], [8.935, 5.99, 17.144], [2.048, 6.021, 22.578], [10.155, 7.763, 24.595], [7.3, 2.521, 22.585], [1.147, 9.183, 17.026], [4.97, 9.88, 15.206], [6.074, 4.621, 20.2], [2.997, 1.688, 10.942], [8.57, 8.283, 13.905], [0.502, 9.425, 19.98], [4.496, 1.017, 16.503], [0.236, 7.144, 19.947], [1.092, 4.523, 15.362], [7.663, 9.648, 19.146], [5.144, 3.881, 17.045], [6.489, 5.313, 13.645], [5.912, 1.497, 11.946], [5.798, 7.892, 13.934], [9.31, 5.578, 19.187], [3.093, 8.798, 15.468], [10.111, 3.736, 17.512], [2.164, 8.55, 13.029]]}, "structure_after_r2SCAN": {"cell_angstrom": [10.5, 10.5, 30.0], "elements": "O O O O Si O O Si Si Si O O Si O O O O Si Si O O O O O Si Si O Si O O O O O Si Si Si O Si Si Si Si O O O O O O Si O O O O O O O O O O Si Si Si O O Si O O Si O O O Si O O O O O Hf O O Hf O O O O Hf O O O O O O O Hf O Hf O Hf O O Hf O O Hf Hf Hf Hf O Hf Hf O O Hf O O Hf O O O O O O Hf Hf O Hf O O O O O Hf Hf Hf O O Hf O Hf O O Hf O O O Bi Bi O Ba Ba O O Bi Bi O Ba O O O O O O Ba", "tags": "101101000001100010010001011001010111111110001101100101011110111010010001211112222122122111112211122211121112211212122121211121121212222212211222111111111111111111", "positions_angstrom": [[2.646, 6.761, 10.507], [8.428, 9.501, 7.551], [0.664, 2.206, 10.034], [4.776, 5.827, 15.33], [6.46, 1.243, 6.075], [7.475, 6.676, 11.643], [7.334, 5.438, 5.792], [0.918, 10.482, 6.589], [5.293, 10.36, 8.319], [8.407, 6.592, 6.25], [3.147, 2.494, 6.158], [7.96, 4.094, 16.83], [6.662, 7.957, 11.08], [2.041, 4.934, 6.128], [6.105, 4.55, 8.041], [6.341, 0.931, 7.667], [5.233, 10.46, 9.933], [0.314, 2.493, 8.402], [7.405, 8.448, 8.247], [2.028, 10.167, 10.242], [0.814, 1.424, 7.311], [8.409, 8.034, 5.42], [5.873, 8.886, 7.858], [4.558, 5.012, 10.356], [0.693, 5.272, 6.996], [5.431, 10.444, 11.582], [4.088, 10.233, 12.393], [3.574, 0.929, 6.203], [9.287, 2.164, 8.795], [5.517, 2.744, 9.754], [3.861, 0.274, 7.679], [0.263, 7.016, 12.749], [2.281, 0.068, 5.691], [0.814, 9.519, 9.474], [5.379, 6.279, 13.922], [8.96, 2.855, 17.058], [7.889, 9.893, 15.969], [1.148, 6.564, 9.82], [9.549, 1.378, 10.13], [7.588, 5.167, 12.299], [0.166, 5.482, 12.335], [7.872, 6.982, 7.742], [10.147, 10.115, 5.64], [5.003, 0.852, 5.405], [6.631, 9.381, 11.899], [0.447, 8.003, 9.923], [0.218, 3.897, 7.66], [6.711, 2.49, 10.921], [9.134, 4.903, 12.582], [9.927, 5.966, 6.225], [1.153, 6.205, 8.223], [5.155, 7.536, 10.661], [7.592, 0.254, 5.414], [1.261, 4.507, 13.036], [3.555, 4.084, 8.168], [8.172, 1.681, 10.93], [4.155, 6.162, 12.692], [7.064, 4.0, 11.306], [9.298, 0.226, 15.88], [6.264, 4.364, 6.41], [4.102, 6.376, 11.086], [9.934, 10.337, 10.016], [0.404, 5.411, 10.67], [4.898, 4.13, 9.082], [10.212, 10.162, 14.694], [6.743, 2.852, 5.96], [3.355, 4.049, 6.543], [8.938, 1.828, 15.812], [0.94, 9.397, 7.793], [4.732, 4.597, 5.854], [8.635, 9.6, 5.942], [7.547, 8.43, 9.822], [4.852, 9.358, 22.666], [10.064, 0.055, 17.331], [6.125, 0.726, 20.904], [4.916, 9.456, 19.381], [7.457, 8.363, 17.384], [7.621, 0.611, 24.425], [2.323, 9.356, 22.459], [1.081, 2.358, 24.048], [7.62, 7.614, 24.437], [7.501, 6.589, 18.291], [7.62, 4.107, 24.431], [5.177, 4.112, 24.474], [4.518, 0.835, 18.486], [5.177, 7.606, 24.476], [4.856, 2.36, 22.66], [8.196, 7.204, 15.936], [6.157, 1.994, 18.662], [8.755, 3.91, 20.825], [2.604, 7.834, 18.242], [8.742, 2.15, 18.562], [6.326, 2.359, 24.054], [10.099, 9.357, 22.668], [3.872, 7.11, 16.794], [4.417, 5.851, 18.253], [7.183, 2.307, 20.329], [5.179, 0.61, 24.476], [7.572, 5.867, 22.476], [6.324, 9.358, 24.057], [2.232, 6.493, 15.734], [3.548, 7.505, 20.795], [10.229, 3.522, 19.469], [1.076, 5.859, 24.05], [2.542, 2.62, 20.292], [9.873, 0.197, 19.36], [10.27, 7.525, 17.788], [3.738, 7.608, 22.945], [6.32, 5.859, 24.057], [9.05, 7.473, 20.804], [8.74, 0.825, 20.832], [8.985, 7.61, 22.959], [5.575, 8.405, 16.785], [7.57, 9.36, 22.472], [4.684, 5.836, 20.227], [4.855, 5.86, 22.657], [10.433, 4.112, 24.478], [2.644, -0.131, 18.219], [2.374, 7.612, 24.423], [3.477, 2.536, 18.573], [10.101, 5.862, 22.664], [7.813, 5.882, 20.23], [6.6, 9.357, 20.56], [3.357, 0.673, 20.689], [3.741, 4.11, 22.942], [10.158, 5.495, 15.306], [3.82, 4.128, 20.874], [2.327, 2.361, 22.459], [1.379, 4.267, 20.022], [2.374, 4.105, 24.416], [2.883, 9.283, 20.035], [3.743, 0.609, 22.942], [8.989, 4.11, 22.957], [10.434, 0.61, 24.477], [10.103, 2.362, 22.664], [1.079, 9.356, 24.049], [0.695, 1.704, 19.755], [8.991, 0.61, 22.954], [2.374, 0.606, 24.413], [6.235, 7.239, 20.539], [9.156, 5.854, 17.008], [2.325, 5.865, 22.464], [10.432, 7.607, 24.481], [7.576, 2.364, 22.47], [1.436, 9.111, 16.951], [5.26, 9.87, 15.187], [6.334, 4.481, 20.068], [2.819, 1.748, 11.349], [8.703, 8.236, 13.8], [0.751, 9.302, 19.82], [4.819, 0.913, 16.516], [0.452, 7.035, 19.801], [1.451, 4.616, 15.257], [7.934, 9.51, 19.027], [5.408, 3.768, 17.035], [6.549, 5.166, 13.531], [5.881, 1.507, 11.924], [5.921, 7.756, 13.802], [9.548, 5.424, 19.04], [3.402, 8.868, 15.501], [10.407, 3.589, 17.338], [2.268, 8.385, 13.279]]}, "run_times": ["melt and quench of 2 cells with the learned potential PET-MAD, 64 runs (162 atoms): 2,281 to 5,493 s each on 4 vCPUs (AMD EPYC, Intel Xeon).", "r²SCAN relaxation, 128 runs (162 atoms): 98 to 1,058 s each on 16 vCPUs (AMD EPYC, Intel Xeon).", "HSE06 single point, 4 runs (162 atoms): 398 to 1,083 s each on 16 vCPUs (AMD EPYC, Intel Xeon)."]}